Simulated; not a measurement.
{"formula": "CaNiF6", "space_group": "R-3", "property": "spin–orbit splittings at the band edges", "method": {"name": "r²SCAN with spin–orbit coupling", "program": "dft", "known_error": "In our tests on 11 semiconductors with no atom heavier than tellurium, r²SCAN's split-off energies were typically 5% under the measured ones (in Carrier and Wei, arXiv:cond-mat/0403409), while its gaps are usually too narrow, and its spin splittings have had only one test against measurement (Sakano et al., arXiv:1205.3005)."}, "notes": ["The bands, and so the gap, were made self-consistent with spin–orbit coupling, with no atom moved.", "The crystal has an inversion, which with time reversal keeps every level twofold, so no band's spins are split.", "Coordinates of k are in the reciprocal axes of the conventional cell.", "The remaining notes are on the crystal's structure and ground state.", "In a compound of low-spin Fe, Co or Ni without moments, the gap in r²SCAN+U can be too wide as well as too narrow."], "structure": {"cell": {"a": 5.032, "c": 13.985}, "sites": [["Ca", "3a", 0, 0, 0], ["Ni", "3b", 0, 0, 0.5], ["F", "18f", 0.0192, 0.2958, 0.4263]], "relaxed_in": "r²SCAN+U (U = 2.4 eV on Ni)", "starting_structure": "a calculated one from the Materials Project"}, "values": {"r²SCAN_gap_without_the_coupling_eV": 2.38, "r²SCAN_gap_with_the_coupling_eV": 2.37, "valence_top_at": "zone-boundary point k = (0.5, 0, 0.5)", "conduction_bottom_at": "zone-boundary point k = (0, 0.5, 1)", "valence_spin_splitting_meV": 0, "valence_spin_splitting_coefficient_α_eV_Å": 0, "conduction_spin_splitting_meV": 0, "conduction_spin_splitting_coefficient_α_eV_Å": 0}, "ground_state": {"method": "r²SCAN+U", "program": "dft", "energy_above_hull_meV_per_atom": 0, "magnetic_order": "none"}, "notes_on_the_results": {"notes": ["Without the coupling, neither edge is a threefold level that lies clear of the other bands, so no split-off energy is given."]}, "run_times": {"this_property": ["r²SCAN single point, 2 runs (8 atoms): 5 s (98 k-points) and 10 s (432 k-points) on 4 vCPUs (AMD EPYC).", "r²SCAN single point with band energies, 2 runs (8 atoms, 98 k-points): 6 s (bands at 29 k-points) and 11 s (bands at 91 k-points) on 4 vCPUs (AMD EPYC).", "r²SCAN+SOC single point with band energies (8 atoms, 98 k-points, with a search for the band edges over many further k-points): 9 s on 16 vCPUs (AMD EPYC).", "Together these used 4.5 vCPU-minutes."]}}